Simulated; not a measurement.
{"material": "P6₃/mmc BN(0001) on P-6m2 WN(0001)", "what": "A dielectric film's permittivity, and the inverse capacitance of its ideal interface, calculated in r²SCAN+rVV10", "check_against_measurements": "The interface capacitance from this method failed its check against measurements, so it is only an ideal, abrupt interface's and shouldn't be taken for a real device's. On six measured capacitors it did worse than guessing, being about 60 m²/F too low for two of amorphous Al₂O₃, for which sapphire stood in, and from 7 too low to 9 too high for the others. The permittivities were far better than guessing, but also missed the bars that were set beforehand: the static one through a few crystals with soft modes, and the electronic one narrowly.", "cell": {"method": "Both lattices are from r²SCAN+rVV10 in VASP, and the electrode is strained to fit the film. This is the pair's smallest fit, whose faces needn't be those that would grow. The learned potential PET-MAD, with D3's dispersion, relaxed 32 placings and chose the endings and how the two lie. r²SCAN+rVV10 in our DFT code then relaxed the stack to 0.01 eV/Å, within any symmetry that it nearly had, and with the electrode's last 3 Å held where that potential left it. The DFT runs have no spin. It wasn't searched for unstable modes, and nothing tests whether the two would react.", "film": {"bulk_lattice_lengths_A": [2.502, 2.502, 6.471], "atoms": 64, "thickness_between_outer_atoms_A": 22.9, "plane_at_the_interface_before_relaxing": "4 B and 4 N"}, "electrode": {"bulk_lattice_lengths_A": [2.845, 2.845, 2.888], "atoms": 24, "thickness_between_outer_atoms_A": 9.6, "plane_at_the_interface_before_relaxing": "3 N", "strain_in_the_plane": "+1.6% and +1.6%"}, "shortest_distance_across": "2.99 Å, from the electrode's N to the film's B"}, "with_frozen_ions": {"method": "r²SCAN+rVV10, with electrons and then holes drawn in by a charged sheet over the film. The ions are frozen.", "program": "our DFT code", "no_value": "The gate changed the filling of the film's own levels by more than our limit, which is 2% of the added carriers, with both electrons and holes. That says nothing of a real stack's leakage, since this functional's gaps are too narrow and the levels may belong to the film's cut faces."}, "bulk_crystal": {"method": "The dielectric response of the film's bulk crystal in r²SCAN+rVV10, along the film's normal, at 0 K and in a fixed cell", "program": "our DFT code", "known_error": "Against measurements, the electronic value was 5% too high on average (41 crystals). The static one was a median of 5% off (43), but up to 60% too high where a mode is soft, and over three times too high in rutile.", "pressure_at_this_lattice_GPa": -0.4, "static_permittivity": 3.34, "electronic_permittivity": 2.77}, "structure": {"about": "As relaxed above. The first 64 atoms are the film's.", "cell_in_the_plane_A": [[5.005, 0.0], [-2.502, 4.334]], "symbols": "B N B N B N B N B N B N B N B N B N B N B N B N B N B N B N B N B N B N B N B N B N B N B N B N B N B N B N B N B N B N B N B N W N W N W N W N W N W N W N W N W N W N W N W N", "positions_A": "0.28 1.44 41.47; 1.53 0.72 41.48; 1.53 0.72 38.19; 0.28 1.45 38.19; 0.30 1.46 34.93; 1.55 0.74 34.93; 1.56 0.76 31.66; 0.31 1.49 31.66; 0.32 1.51 28.40; 1.58 0.79 28.40; 1.58 0.81 25.13; 0.33 1.53 25.13; 0.33 1.54 21.87; 1.58 0.82 21.87; 1.58 0.83 18.60; 0.33 1.55 18.60; -0.98 3.61 41.47; 0.28 2.89 41.48; 0.28 2.89 38.19; -0.97 3.61 38.19; -0.95 3.63 34.93; 0.30 2.91 34.93; 0.31 2.93 31.66; -0.94 3.65 31.66; -0.93 3.68 28.40; 0.32 2.96 28.40; 0.33 2.98 25.13; -0.93 3.70 25.13; -0.93 3.71 21.87; 0.33 2.99 21.87; 0.33 2.99 18.60; -0.93 3.72 18.62; 2.78 1.44 41.47; 4.03 0.72 41.48; 4.04 0.72 38.19; 2.78 1.45 38.19; 2.80 1.46 34.93; 4.05 0.74 34.93; 4.07 0.76 31.66; 2.82 1.49 31.66; 2.83 1.51 28.40; 4.08 0.79 28.40; 4.08 0.81 25.13; 2.83 1.53 25.13; 2.83 1.54 21.87; 4.08 0.82 21.87; 4.08 0.83 18.59; 2.83 1.55 18.60; 1.53 3.61 41.47; 2.78 2.89 41.48; 2.78 2.89 38.19; 1.53 3.61 38.19; 1.55 3.63 34.93; 2.80 2.91 34.93; 2.82 2.93 31.66; 1.56 3.65 31.66; 1.58 3.68 28.40; 2.83 2.96 28.40; 2.83 2.98 25.13; 1.58 3.70 25.13; 1.58 3.71 21.87; 2.83 2.99 21.87; 2.83 2.99 18.60; 1.58 3.72 18.60; 2.75 3.69 6.00; 1.91 2.24 7.42; 2.75 3.69 8.77; 1.91 2.24 10.22; 2.75 3.69 11.63; 1.91 2.25 12.99; 2.75 3.69 14.52; 1.91 2.25 15.62; 2.75 0.80 6.00; -0.59 3.69 7.42; 2.75 0.80 8.77; -0.59 3.69 10.22; 2.75 0.80 11.63; -0.59 3.69 12.99; 2.75 0.80 14.52; -0.59 3.69 15.62; 0.24 2.25 6.00; 4.41 0.80 7.42; 0.25 2.24 8.77; 4.42 0.80 10.23; 0.25 2.25 11.63; 4.42 0.80 12.99; 0.25 2.25 14.52; 4.42 0.80 15.62"}, "run_times": ["structure search with the learned potential PET-MAD and D3 (88 atoms): 490 s on 16 vCPUs (AMD EPYC).", "r²SCAN+rVV10 relaxation of the stack in our DFT code (88 atoms): 477 s on 16 vCPUs (Intel Xeon).", "r²SCAN+rVV10 gating of the stack in our DFT code, with no result, 2 runs: 280 to 303 s each on 16 vCPUs (AMD EPYC).", "r²SCAN+rVV10 dielectric response of the bulk crystal in our DFT code (4 atoms): 15 s on 16 vCPUs (AMD EPYC)."]}